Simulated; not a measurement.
{"formula": "KLa5C2Cl10", "space_group": "P2_1/c", "property": "orbital make-up of the electronic states", "method": {"name": "r²SCAN+rVV10, with Löwdin's projections of the states", "program": "our DFT code", "known_error": "In our tests on 61 crystals, our DFT code and VASP agreed within 0.05 eV on a centre and 1 point on a share nine times in ten, but another choice of orbitals often changes a share by 10 to 60% of itself, and typically moves a centre by 0.1 eV, or by 0.3 for an early metal's d and 0.7 for a metal's p."}, "notes": ["Our DFT code projects the states on free atoms' orbitals, made orthogonal by Löwdin's method, and our own script averages over energy, so counts and shares are approximate.", "A shell's centre is the mean energy of the middle 80% of its filled states, over all its element's atoms, and its marks are the means around their 10% and 90% points. Its count includes its share of the bonds, so a formally empty shell has one too.", "Energies are from the valence-band top, and states are counted down to −12 eV, or −17 for K 3p, La 5d, C 2p and Cl 3p. A shell may have gaps between its marks, so its centre is a mean and needn't be a level. Weight in a distant band can pull a mark far out, and the centre too.", "The shares of the highest filled and the lowest empty state are means over any states that are degenerate with them. Those within 0.3 eV can differ, since a flatter band nearby can outweigh that state.", "The rest of the states lies in shells that aren't named, such as most elements' outer s, or in no orbital, as between the atoms. Most metals' empty p shells aren't projected on, so their neighbours' counts and shares take in part of that weight.", "The d shell of La is wide enough to take in part of the neighbours' states, so its weight in the filled states can be too high.", "The f shell of La is empty in the free atom, so its count is mixed in from other states, and its weight in the filled states depends much on the projection.", "r²SCAN puts the empty f levels of La too low, so their share of the lowest empty states can be too high.", "The remaining notes are on the crystal's structure and ground state.", "The gap of a halide in r²SCAN+rVV10 is typically 25 to 35% too narrow, by our tests."], "structure": {"cell": {"a": 8.531, "b": 15.013, "c": 17.041, "beta": 119.6}, "sites": [["K", "4e", 0.016, 0.0511, 0.2638], ["La", "4e", 0.0351, 0.2329, 0.9579], ["La", "4e", 0.3247, 0.0577, 0.5769], ["La", "4e", 0.3357, 0.0316, 0.0846], ["La", "4e", 0.3816, 0.2432, 0.2314], ["La", "4e", 0.4138, 0.7399, 0.4409], ["C", "4e", 0.3357, 0.1887, 0.0816], ["C", "4e", 0.3318, 0.2132, 0.5819], ["Cl", "4e", 0.0097, 0.547, 0.5902], ["Cl", "4e", 0.0115, 0.7251, 0.3766], ["Cl", "4e", 0.0435, 0.5818, 0.0685], ["Cl", "4e", 0.238, 0.738, 0.2434], ["Cl", "4e", 0.259, 0.2218, 0.3724], ["Cl", "4e", 0.2929, 0.0726, 0.737], ["Cl", "4e", 0.3355, 0.5521, 0.4174], ["Cl", "4e", 0.3309, 0.5696, 0.9325], ["Cl", "4e", 0.3441, 0.6827, 0.5891], ["Cl", "4e", 0.3914, 0.0537, 0.2682]], "relaxed_in": "r²SCAN+rVV10", "starting_structure": "a measured one from the Crystallography Open Database"}, "values": {"filled_shells": {"K 3p": {"electrons_per_atom": 6.0, "centre_eV": -14.25, "lower_mark_eV": -14.3, "upper_mark_eV": -14.2}, "La 5d": {"electrons_per_atom": 1.6, "centre_eV": null, "lower_mark_eV": null, "upper_mark_eV": -0.1}, "La 4f": {"electrons_per_atom": 0.2, "centre_eV": -2.47, "lower_mark_eV": -5.3, "upper_mark_eV": 0.0}, "C 2p": {"electrons_per_atom": 3.1, "centre_eV": null, "lower_mark_eV": null, "upper_mark_eV": -0.1}, "Cl 3p": {"electrons_per_atom": 5.5, "centre_eV": -4.43, "lower_mark_eV": -5.4, "upper_mark_eV": -3.5}}, "shares_within_0.3_eV_of_the_valence_band_top_percent": {"La 5d": 48, "C 2p": 36, "La 4f": 9, "Cl 3p": 5, "the rest": 3}, "shares_within_0.3_eV_of_the_conduction_band_bottom_percent": {"La 4f": 65, "La 5d": 29, "Cl 3p": 2, "the rest": 5}, "shares_of_the_highest_filled_state_percent": {"La 5d": 46, "C 2p": 36, "La 4f": 10, "Cl 3p": 6, "the rest": 2}, "shares_of_the_lowest_empty_state_percent": {"La 5d": 57, "La 4f": 33, "Cl 3p": 4, "the rest": 6}}, "ground_state": {"method": "r²SCAN+rVV10", "program": "our DFT code", "energy_above_hull_meV_per_atom": 0, "magnetic_order": "none"}, "notes_on_the_results": {"notes": ["Part of La 5d lies far down, among the s bands, which pull its lower mark down to −10.6 eV, and can pull its centre too, which comes out at −3.73 eV, so neither is given as a value.", "Part of C 2p lies far down, among the s bands, which pull its lower mark down to −8.9 eV, and can pull its centre too, which comes out at −2.34 eV, so neither is given as a value.", "The highest energy at which K 3p holds most of the states is −14.21 eV, and the next band begins 2.35 eV above that."]}, "run_times": {"this_property": ["Our DFT code, r²SCAN+rVV10 single point with density of states (72 atoms, 3×3×3 k-mesh, 112-point k-mesh for the density of states): 15 min on 16 vCPUs (Intel Xeon)."]}}